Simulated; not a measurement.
{"formula": "HgCdS2", "space_group": "Pna2_1", "property": "lattice thermal conductivity", "of": {"temperature_K": 300}, "method": {"name": "the phonons' Boltzmann equation with three-phonon, four-phonon and isotope scattering, and wave-like tunnelling between branches, on forces from r²SCAN+rVV10", "program": "The DFT code, phono3py 4.13 and FourPhonon 1.3, with our own scripts for the force constants", "known_error": "In our test of r²SCAN near 300 K on 7 crystals with such strongly damped phonons, it was typically a factor of 1.4 from the measured value, and mostly too low."}, "notes": ["Hg and Cd are ordered here on sites with like surroundings, over which a real sample may mix them at random. The conductivity is the ordered model's. Scattering by disorder is left out, so the disordered alloy's may be several times lower, above all where it mixes unlike masses.", "The conductivity is a mean over directions, for the perfect lattice as it is at 0 K, whether or not that survives to this temperature.", "The force constants were fitted to the forces in 86 randomly displaced supercells, with Born charges found by perturbation theory with r²SCAN.", "The strongest bonds set the cubic forces' share, which says little of a loosely held atom.", "The carriers' medians are weighted by the heat that each mode carries, and that of the free path needn't be the product of the other two. These medians follow whichever modes still carry the heat, so more scattering can raise them.", "Branches are counted from the lowest at each wavevector.", "The phonons' mesh has 441 wavevectors, and a listed mode's share of the heat is that of all its equivalent wavevectors together. The modes nearest Γ also stand for the longer waves that the mesh misses, so their shares, and those of the lowest frequencies, depend on the mesh. The four-phonon rates are sampled at random, so the lifetime and share of a mode that is scattered mostly that way can be far off.", "Tunnelling between branches is in the conductivity, and is left out of the shares of the heat and of the medians.", "Wavevectors q are in the reciprocal axes of the conventional cell.", "The values leave out spin–orbit coupling.", "The remaining notes are on the crystal's structure and ground state.", "Without spin–orbit coupling, a narrow gap in r²SCAN+rVV10 of a compound of Sb, Te, Hg or Tl can be too wide as well as too narrow."], "caution": "Some of these results are doubtful; see the notes after them.", "values": {"conductivity_W_per_m_K": 0.7, "conductivity_by_axis_W_per_m_K": {"a": 0.66, "b": 0.7, "c": 0.75}, "isotopically_pure_conductivity_W_per_m_K": 0.71, "conductivity_in_100_nm_grains_W_per_m_K": 0.6, "conductivity_by_axis_within_one_100_nm_grain_W_per_m_K": {"a": 0.56, "b": 0.59, "c": 0.65}, "frequency_below_which_heat_is_carried_in_100_nm_grains_cm-1": {"50%": 46, "90%": 106}, "percent_of_heat_by_the_lowest_three_branches_in_100_nm_grains": 34, "lattice_thermal_diffusivity_mm2_per_s": 0.46, "isochoric_heat_capacity_MJ_per_m3_K": 1.53, "heat_carriers": {"median_free_path_nm": 6.0, "median_speed_km_per_s": 1.4, "median_lifetime_ps": 4.6, "percent_of_heat_capacity_that_carries_half_the_heat": 1.6}, "frequency_below_which_heat_is_carried_cm-1": {"50%": 34, "90%": 103}, "percent_of_heat_by_frequency_cm-1": {"0 to 20": 33, "20 to 40": 21, "40 to 60": 8, "60 to 80": 14, "80 to 100": 13, "100 to 120": 7, "over 120": 4}, "percent_of_heat_by_branch": {"1": 16, "2": 21, "3": 7, "4": 1, "5": 2, "6": 1, "7 to 48": 53}, "modes_that_carry_the_most_heat": [{"branch": 3, "at": "q = (0, 1/7, 0)", "equivalent_wavevectors": 2, "frequency_cm-1": 21, "speed_km_per_s": 3.4, "lifetime_ps": 23, "percent_of_heat": 4.0}, {"branch": 2, "at": "q = (0, 1/7, 1/9)", "equivalent_wavevectors": 4, "frequency_cm-1": 14, "speed_km_per_s": 2.1, "lifetime_ps": 29, "percent_of_heat": 3.1}, {"branch": 2, "at": "q = (1/7, 0, 0)", "equivalent_wavevectors": 2, "frequency_cm-1": 10, "speed_km_per_s": 1.4, "lifetime_ps": 90, "percent_of_heat": 3.1}, {"branch": 2, "at": "q = (1/7, 0, 1/9)", "equivalent_wavevectors": 4, "frequency_cm-1": 14, "speed_km_per_s": 2.0, "lifetime_ps": 24, "percent_of_heat": 2.7}, {"branch": 2, "at": "q = (0, 1/7, 0)", "equivalent_wavevectors": 2, "frequency_cm-1": 8, "speed_km_per_s": 1.4, "lifetime_ps": 76, "percent_of_heat": 2.2}, {"branch": 1, "at": "q = (0, 1/7, 0)", "equivalent_wavevectors": 2, "frequency_cm-1": 8, "speed_km_per_s": 1.4, "lifetime_ps": 74, "percent_of_heat": 2.1}, {"branch": 1, "at": "q = (1/7, 1/7, 0)", "equivalent_wavevectors": 4, "frequency_cm-1": 12, "speed_km_per_s": 1.3, "lifetime_ps": 43, "percent_of_heat": 2.0}, {"branch": 1, "at": "q = (1/7, 0, 0)", "equivalent_wavevectors": 2, "frequency_cm-1": 9, "speed_km_per_s": 1.3, "lifetime_ps": 62, "percent_of_heat": 1.8}], "heat_capacity_weighted_anharmonic_linewidth_percent_of_frequency": 4.9, "that_linewidth_without_four_phonon_scattering_percent": 2.9, "cubic_forces_at_classical_thermal_displacements_percent_of_harmonic": 26, "four_phonon_percent_of_heat_carrying_phonons_scattering": 33, "tunnelling_percent_of_conductivity": 21}, "structure": {"cell": {"a": 7.2, "b": 8.304, "c": 6.777}, "sites": [["Hg", "4a", 0.0834, 0.1245, 0], ["Cd", "4a", 0.0838, 0.6245, 0.0002], ["S", "4a", 0.0821, 0.6237, 0.6261], ["S", "4a", 0.0844, 0.1269, 0.6224]], "relaxed_in": "r²SCAN+rVV10", "starting_structure": "a calculated one from the Alexandria database"}, "ground_state": {"method": "r²SCAN+rVV10", "program": "dft", "energy_above_hull_meV_per_atom": 25, "magnetic_order": "none"}, "notes_on_the_results": {"notes": ["The conductivity would be 80% higher without four-phonon scattering, and 1% lower in the relaxation-time approximation. The rise without four-phonon scattering is more than those collisions' share suggests, partly since it rests on modes with little other scattering, which are sampled coarsely.", "Our own correction for the longest sound waves, which phono3py's mesh samples poorly, gives 10% of the conductivity.", "The grains' walls are taken to scatter every phonon. The conductivity in grains includes 0.15 W/(m K) of tunnelling, which was calculated again with the walls' scattering added to the modes' widths. The values by axis within one grain include tunnelling.", "Tunnelling isn't calculated again for the mean values without four-phonon scattering and with one isotope of each element, but is held at 0.15 W/(m K).", "By the fitted force constants, the lowest optical mode at Γ is 23 cm⁻¹, moving the atoms mostly along a, with 85% of its kinetic energy on Hg; and the lowest mode of the waves that double the cell, at q = (1/2, 0, 0), is 20 cm⁻¹, moving the atoms mostly along b, with 79% of its kinetic energy on Hg and 11% on Cd. Under 40 cm⁻¹ the fit can be off by tens of cm⁻¹, and can hide a weak instability. A mode can be low because its atoms are heavy, so these shares needn't show which atom is held most loosely.", "At 300 K its phonons are strongly damped. Heat then also shifts their frequencies, which is left out, and can change the value by a third or more.", "A separate calculation of its harmonic spectrum, by frozen waves, found no imaginary mode at its own wavevectors."]}, "run_times": {"this_property": ["Drawing of randomly displaced supercells: 1 s on 4 vCPUs (AMD EPYC).", "r²SCAN+rVV10 single point, 90 runs: from 11 s (48 atoms, 2×2×2 k-mesh) to 54 s (80 atoms, 12 k-points) on 16 vCPUs (AMD EPYC), summing to 29 min.", "r²SCAN DFPT permittivity and Born charges with their ground state (16 atoms, 96 k-points, further k-points of its own for the field's response): 2.8 min on 16 vCPUs (AMD EPYC).", "phono3py and FourPhonon, phonon Boltzmann transport with three-phonon scattering and randomly sampled four-phonon processes, after a fit of force constants to given forces (16 atoms, 441 three-phonon q-points): 2.9 min on 16 vCPUs (AMD EPYC).", "Together these used 9.3 vCPU-hours."]}}